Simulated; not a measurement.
{"formula": "Mg4Ag3Ga2", "space_group": "C2/m", "property": "electric field gradients and quadrupole couplings", "method": {"name": "r²SCAN", "program": "dft", "known_error": "In our tests on 74 crystals, 83 quadrupole couplings of various elements lay typically 10% from the measured ones, and within 25% four times in five, though small ones can be far off."}, "notes": ["The gradients are for atoms at rest. Vzz is the tensor's principal value of largest size. A coupling is the size of eQVzz/h, for the isotope's tabulated quadrupole moment Q (Stone, IAEA, INDC(NDS)-0833, 2021). A site's number counts its element's sites in the structure's order."], "caution": "Some of these results are doubtful; see the notes after them.", "values": {"sites": {"Mg1": {"Vzz_1e21_V_per_m2": 0.32, "asymmetry": 0.25, "isotope": "25Mg", "quadrupole_coupling_size_MHz": 1.55, "highest_NQR_line_MHz": 0.459}, "Mg2": {"Vzz_1e21_V_per_m2": 0.44, "asymmetry": 0.89, "isotope": "25Mg", "quadrupole_coupling_size_MHz": 2.13, "highest_NQR_line_MHz": 0.574}, "Ag1": {"Vzz_1e21_V_per_m2": -1.1, "asymmetry": 0.25}, "Ag2": {"Vzz_1e21_V_per_m2": -1.2, "asymmetry": 0.18}, "Ga": {"Vzz_1e21_V_per_m2": 0.74, "asymmetry": 0.44, "Vzz_axis": "along a", "isotope": "69Ga", "quadrupole_coupling_size_MHz": 3.04, "highest_NQR_line_MHz": 1.57}}}, "structure": {"cell": {"a": 8.891, "b": 4.342, "c": 8.602, "beta": 101.87}, "sites": [["Mg", "4i", 0.0169, 0, 0.3312], ["Mg", "4i", 0.34, 0, 0.1108], ["Ag", "2a", 0, 0, 0], ["Ag", "4i", 0.3394, 0, 0.4487], ["Ga", "4i", 0.3154, 0, 0.7681]], "relaxed_in": "r²SCAN", "starting_structure": "a calculated one from the Alexandria database"}, "ground_state": {"method": "r²SCAN", "program": "dft", "energy_above_hull_meV_per_atom": 59, "magnetic_order": "none"}, "notes_on_the_results": {"notes": ["At Ga, a coarser mesh of k-points changes the gradient by 7%.", "By Löwdin's projections, Ga's p orbital along the axis of Vzz holds 1.16 electrons, and the two across it 1.14 each on average. These counts move charge from anions to cations, so they compare only between sites with like neighbours, and to about 0.03 electron. In our tests an imbalance of under 0.2 electron followed the gradient poorly.", "At Mg1, Mg2, Ag1 and Ag2, a coarser mesh of k-points may change the gradient by up to a quarter, or by 0.04 × 10²¹ V/m² where it is small.", "Where the asymmetry is near 1, Vzz's sign and axis say little."]}, "run_times": {"this_property": ["r²SCAN single point with electric field gradients, 2 runs (9 atoms): 15 s (1,296 k-points) and 17 s (2,400 k-points) on 16 vCPUs (AMD EPYC).", "r²SCAN single point (9 atoms, 576 k-points): 16 s on 16 vCPUs (AMD EPYC).", "Together these used 13 vCPU-minutes."]}}